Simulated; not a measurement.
{"formula": "CaLaZn10", "space_group": "Pmmm", "property": "Bader charges", "method": {"name": "r²SCAN, with Bader's analysis of the density", "program": "our DFT code", "known_error": "In our tests on over 100 crystals, our DFT code's and VASP's mean charges of an element differed by 0.01 e in the median, and by about 0.3 e at most, in perchlorates, where our DFT code's match a calculation with all the electrons."}, "notes": ["Sites are numbered by element in the order of the structure's list, and are given only where an element's atoms differ by 0.05 e or more.", "A Bader charge is not an oxidation state: in a salt it's usually smaller, and in an alloy it also counts how the atoms share the space.", "Our own script averages the atoms' charges, and gives any maximum of the density on a bond between two like atoms of a non-metal or metalloid to those atoms.", "Electrons between the atoms, as in an electride, count as an atom's unless the density has a maximum there."], "structure": {"cell": {"a": 4.194, "b": 5.361, "c": 9.32}, "sites": [["Ca", "1a", 0, 0, 0], ["La", "1g", 0, 0.5, 0.5], ["Zn", "1d", 0.5, 0, 0.5], ["Zn", "1f", 0.5, 0.5, 0], ["Zn", "2q", 0, 0, 0.3234], ["Zn", "2r", 0, 0.5, 0.1588], ["Zn", "4v", 0.5, 0.2518, 0.2509]], "relaxed_in": "r²SCAN", "starting_structure": "a calculated one from the Alexandria database"}, "values": {"mean_charges_e": {"Ca": 1.37, "La": 1.4, "Zn": -0.28}, "charges_of_unlike_sites_e": {"Zn1": -0.32, "Zn2": -0.29, "Zn3": -0.24, "Zn4": -0.23, "Zn5": -0.31}, "mean_basin_volumes_Å3": {"Ca": 14.3, "La": 22.6, "Zn": 17.3}}, "ground_state": {"method": "r²SCAN", "program": "our DFT code", "energy_above_hull_meV_per_atom": 1, "magnetic_order": "none"}, "run_times": {"this_property": ["Our DFT code, r²SCAN single point with Bader charges (12 atoms, 432 k-points): 16 s on 16 vCPUs (AMD EPYC)."]}}